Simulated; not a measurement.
{"formula": "CaInGa6", "space_group": "Pmm2", "property": "relaxed structure and formation energy", "method": {"name": "r²SCAN", "program": "dft", "known_error": "On alloys and other crystals with few anions or none in our tests, it missed measured formation enthalpies by 0.05 eV per atom and volumes by 1.5% on average. Its competing phases and elements may have used any of our builds. Put on one zero, their energies agreed within 0.13 meV per atom in nine of ten, but about one magnetic run in fifty ended in another state."}, "notes": ["A learned potential took the relaxation's first steps, and DFT finished it. No distortion of lower symmetry was looked for, except any that an order of spins or orbitals brings, so the crystal may be unstable against one.", "The hull is built from a list of measured and predicted phases of these elements, in the same method. Most of those were relaxed by a learned potential and then loosely by DFT, which in a few left the potential's cell as it was.", "The states at the Fermi level are averaged over about 0.1 eV.", "A label such as Ga1 counts that element's sites, in the structure's order.", "The formation energy is relative to fcc Ca, tetragonal In and α-Ga.", "Our list of phases has no other structure of this formula, so none was compared."], "structure": {"cell": {"a": 4.028, "b": 5.909, "c": 6.924}, "sites": [["Ca", "1a", 0, 0, 0], ["In", "1d", 0.5, 0.5, 0.1059], ["Ga", "1b", 0, 0.5, 0.7808], ["Ga", "1c", 0.5, 0, 0.3424], ["Ga", "2g", 0, 0.2822, 0.4182], ["Ga", "2h", 0.5, 0.2221, 0.6936]], "relaxed_in": "r²SCAN", "before_relaxation": {"source": "a calculated one from the Alexandria database", "space_group": "Pmm2", "cell": {"a": 4.107, "b": 5.951, "c": 6.999}, "sites": [["Ca", "1a", 0, 0, 0], ["In", "1d", 0.5, 0.5, 0.1236], ["Ga", "1b", 0, 0.5, 0.7977], ["Ga", "1c", 0.5, 0, 0.3348], ["Ga", "2g", 0, 0.2788, 0.4275], ["Ga", "2h", 0.5, 0.2237, 0.6979]]}}, "values": {"formation_energy_eV_per_atom": -0.174, "energy_above_hull_meV_per_atom": 90, "cohesive_energy_eV_per_atom": 2.86, "band_gap_eV": 0.0, "states_at_fermi_level_per_eV_per_atom": 0.29, "unenhanced_sommerfeld_coefficient_mJ_per_K2_per_mol_of_atoms": 0.68, "density_g_per_cm3": 5.78, "volume_Å3_per_atom": 20.6, "magnetic_order": "none", "dimensions_of_bonding": 3, "is_polar": true, "nearest_neighbours_Å": {"Ga–Ga": 2.57, "In–Ga": 3.02, "Ca–Ga": 3.11}, "neighbours": {"Ca": "10 Ga at 3.11 to 3.34 Å and 4 In at 3.65 Å", "In": "10 Ga at 3.02 to 3.38 Å and 4 Ca at 3.65 Å", "Ga1": "6 Ga (4 at 2.67 and 2 at 2.82 Å), 2 In at 3.02 Å and 2 Ca at 3.32 Å", "Ga2": "6 Ga (4 at 2.67 and 2 at 2.76 Å), 2 Ca at 3.11 Å and 2 In at 3.38 Å", "Ga3": "6 Ga at 2.57 to 2.82 Å, 2 In at 3.22 Å and 1 Ca at 3.34 Å [1 more Ga at 3.33 Å]", "Ga4": "7 Ga (6 at 2.62 to 2.80 and 1 at 3.28 Å), 2 Ca at 3.21 Å and 1 In at 3.29 Å"}, "lowest_mixture_of_other_formulas": [{"formula": "CaGa4", "space_group": "I4/mmm", "share_of_atoms": 0.625, "formation_energy_eV_per_atom": -0.422, "structure_is_from": "the Materials Project"}, {"formula": "Ga", "share_of_atoms": 0.25}, {"formula": "In", "share_of_atoms": 0.125}], "energy_above_that_mixture_meV_per_atom": 90}, "notes_on_the_results": {"notes": ["No moments survive from a start with parallel spins."]}, "run_times": {"relaxation_and_ground_state": ["The learned potential PET-MAD, first guess at the structure, which DFT may not use (8 atoms): 14 s on 4 vCPUs (AMD EPYC).", "r²SCAN single point, 4 runs (8 atoms): from 8 s (200 k-points, light settings) to 27 s (540 k-points) on 4 vCPUs (AMD EPYC), summing to 68 s.", "r²SCAN relaxation, 2 runs (8 atoms): 12 s (224 k-points, 6 steps) and 17 s (540 k-points, 5 steps) on 16 vCPUs (AMD EPYC).", "r²SCAN single point with band energies (8 atoms, 280 k-points, bands at 246 k-points): 12 s on 16 vCPUs (AMD EPYC).", "Together these used 16 vCPU-minutes."]}}